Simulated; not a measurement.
{"formula": "BaCuAgSb2", "space_group": "I-4m2", "property": "electric field gradients and quadrupole couplings", "method": {"name": "r²SCAN+rVV10", "program": "dft", "known_error": "In our tests on 74 crystals, 83 quadrupole couplings of various elements lay typically 10% from the measured ones, and within 25% four times in five, though small ones can be far off."}, "notes": ["The gradients are for atoms at rest. Vzz is the tensor's principal value of largest size. A coupling is the size of eQVzz/h, for the isotope's tabulated quadrupole moment Q (Stone, IAEA, INDC(NDS)-0833, 2021).", "Spin–orbit coupling is left out, which can move the gradients at and beside Sb. In our tests it moved some heavy elements' by next to nothing, and Bi's in Bi₂Se₃ by over half."], "caution": "Some of these results are doubtful; see the notes after them.", "structure": {"cell": {"a": 4.743, "c": 11.366}, "sites": [["Ba", "2a", 0, 0, 0], ["Cu", "2c", 0, 0.5, 0.25], ["Ag", "2d", 0, 0.5, 0.75], ["Sb", "4e", 0, 0, 0.3709]], "relaxed_in": "r²SCAN+rVV10", "starting_structure": "a calculated one from the Alexandria database"}, "values": {"sites": {"Ba": {"Vzz_1e21_V_per_m2": 0.76, "asymmetry": 0.0, "isotope": "137Ba", "quadrupole_coupling_size_MHz": 4.31, "highest_NQR_line_MHz": 2.15}, "Cu": {"Vzz_1e21_V_per_m2": -0.66, "asymmetry": 0.0, "Vzz_axis": "along c", "isotope": "63Cu", "quadrupole_coupling_size_MHz": 3.52, "highest_NQR_line_MHz": 1.76}, "Ag": {"Vzz_1e21_V_per_m2": -1.21, "asymmetry": 0.0}, "Sb": {"Vzz_1e21_V_per_m2": 30.1, "asymmetry": 0.06, "isotope": "121Sb", "quadrupole_coupling_size_MHz": 396, "highest_NQR_line_MHz": 119}}}, "ground_state": {"method": "r²SCAN+rVV10", "program": "dft", "energy_above_hull_meV_per_atom": 84, "magnetic_order": "none"}, "notes_on_the_results": {"notes": ["By Löwdin's projections, Cu's d orbitals hold 9.81 electrons, and dxy + dx²−y² − (dxz + dyz)/2 − dz² is 0.00, with z along the axis of Vzz. These counts move charge from anions to cations, so they compare only between sites with like neighbours, and to about 0.03 electron. A positive imbalance makes Vzz more positive, but uneven p orbitals, which aren't counted, often outweigh it.", "At Ba, Ag and Sb, a coarser mesh of k-points may change the gradient by up to a quarter, or by 0.04 × 10²¹ V/m² where it is small.", "The remaining notes are on the crystal's structure and ground state.", "The crystal lies 84 meV per atom above another structure of this formula, one from OQMD in space group P4/nmm."]}, "run_times": {"this_property": ["r²SCAN+rVV10 single point with electric field gradients (5 atoms, 3,200 k-points): 8 s on 16 vCPUs (AMD EPYC).", "r²SCAN+rVV10 single point with electric field gradients (5 atoms, 1,600 k-points): 57 s on 4 vCPUs (Intel Xeon).", "r²SCAN+rVV10 single point (5 atoms, 864 k-points): 37 s on 4 vCPUs (Intel Xeon).", "Together these used 8.4 vCPU-minutes."]}}